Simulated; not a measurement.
{"formula": "AgScSe2", "space_group": "P2_12_12_1", "property": "electric field gradients and quadrupole couplings", "method": {"name": "r²SCAN", "program": "dft", "known_error": "In our tests on 74 crystals, 83 quadrupole couplings of various elements lay typically 10% from the measured ones, and within 25% four times in five, though small ones can be far off."}, "notes": ["The gradients are for atoms at rest. Vzz is the tensor's principal value of largest size. A coupling is the size of eQVzz/h, for the isotope's tabulated quadrupole moment Q (Stone, IAEA, INDC(NDS)-0833, 2021). A site's number counts its element's sites in the structure's order.", "The remaining notes are on the crystal's structure and ground state.", "A real form can lie above another if it is made at high pressure or temperature. DFT can also misrank two forms, as r²SCAN puts rutile above anatase, and hcp Co above bcc.", "r²SCAN puts Cu's and Ag's filled d levels too high, so such a compound's gap is typically 0.6 to 1.1 eV too narrow, and can close."], "caution": "The crystal's structure or ground state is in some doubt; see the notes after the results.", "values": {"sites": {"Ag": {"Vzz_1e21_V_per_m2": 6.95, "asymmetry": 0.27}, "Sc": {"Vzz_1e21_V_per_m2": 0.95, "asymmetry": 0.29, "Vzz_axis": "at 82° to its shortest bond (to Se)", "isotope": "45Sc", "quadrupole_coupling_size_MHz": 5.04, "highest_NQR_line_MHz": 1.07}, "Se1": {"Vzz_1e21_V_per_m2": 6.86, "asymmetry": 0.57}, "Se2": {"Vzz_1e21_V_per_m2": -6.21, "asymmetry": 0.32}}}, "structure": {"cell": {"a": 3.988, "b": 6.775, "c": 13.224}, "sites": [["Ag", "4a", 0.0245, 0.2133, 0.3811], ["Sc", "4a", 0.2254, 0.7196, 0.3698], ["Se", "4a", 0.224, 0.5765, 0.7252], ["Se", "4a", 0.2303, 0.9709, 0.531]], "relaxed_in": "r²SCAN", "starting_structure": "a calculated one from the Materials Project"}, "ground_state": {"method": "r²SCAN", "program": "dft", "energy_above_hull_meV_per_atom": 18, "magnetic_order": "none"}, "notes_on_the_results": {"notes": ["The remaining notes are on the crystal's structure and ground state.", "Another structure of this formula, one from the Materials Project in space group P-3m1, lies 18 meV per atom below the crystal."]}, "run_times": {"this_property": ["r²SCAN single point with electric field gradients (16 atoms, 112 k-points): 46 s on 4 vCPUs (AMD EPYC)."]}}